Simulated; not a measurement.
{"formula": "RbAgMoO4", "space_group": "P2_1/m", "property": "refractive index and optical absorption", "method": {"name": "r²SCAN by independent particles, moved to HSE06's gap, without excitons, local fields, phonons or spin–orbit coupling", "program": "dft", "known_error": "In our tests on 54 crystals with direct gaps over 1.2 eV, it missed the refractive index measured below the gap by 3% on average, while Abbe numbers were about a quarter too high, and absorption near the edge was often only half the measured."}, "notes": ["The onsets share the error of HSE06's gap. In our tests on 35 oxides of early transition metals to which it gave over 4 eV, HSE06's gap was always wider than the measured one, mostly an edge of absorption, by 1.0 eV on average.", "The remaining notes are on the crystal's structure and ground state.", "r²SCAN puts Cu's and Ag's filled d levels too high, so such a compound's gap is typically 0.8 to 1.5 eV too narrow, and can close."], "structure": {"cell": {"a": 6.227, "b": 6.648, "c": 6.965, "beta": 110.16}, "sites": [["Rb", "2e", 0.2219, 0.25, 0.4994], ["Ag", "2e", 0.4402, 0.25, 0.0839], ["Mo", "2e", 0.8031, 0.25, 0.877], ["O", "2e", 0.0796, 0.25, 0.8572], ["O", "2e", 0.817, 0.25, 0.1371], ["O", "4f", 0.3511, 0.5369, 0.2514]], "relaxed_in": "r²SCAN", "starting_structure": "a calculated one from the Alexandria database"}, "values": {"refractive_index_at_long_wavelengths": 1.85, "electronic_permittivity": 3.43, "refractive_index_at_589_nm": 1.9, "refractive_index_at_589_nm_by_polarisation": {"nearly perpendicular to the ab plane": 1.84, "along b": 1.9, "at 6° from a": 1.96}, "birefringence_at_long_wavelengths": 0.104, "birefringence_at_589_nm": 0.122, "abbe_number": 26, "onset_of_direct_absorption_at_1_per_μm_eV": 4.24, "onset_above_band_gap_eV": 0.07, "onset_of_direct_absorption_at_10_per_μm_eV": 4.85, "direct_absorption_at_589_nm_per_μm": 0, "efficiency_of_an_ideal_solar_cell_0.5_μm_thick_by_direct_absorption_percent": 0.0}, "ground_state": {"method": "r²SCAN", "program": "dft", "energy_above_hull_meV_per_atom": 33, "magnetic_order": "none"}, "notes_on_the_results": {"notes": ["Every transition is moved up by 1.09 eV, which makes the least direct gap 4.17 eV, as in HSE06. That is also its band gap.", "The transition across r²SCAN's least direct gap, at Γ, is forbidden or nearly so: its Kane energy 2|p|²/m is under 0.01 eV. The first transition at that point whose mean Kane energy is 1 eV or more lies 2.90 eV higher.", "Some polarisation reaches 1 per μm at 4.20 eV, and at 4.66 eV all of them do, a spread of 0.46 eV. The first polarisation lies at 24° from a and the last at 36° from c, 83° apart.", "Up to 11 eV, the mean ε₂, smoothed by 0.1 eV, has peaks of 2.5 at 5.1 eV, 2.9 at 6.0 eV, 3.8 at 7.1 eV and 4.1 at 9.4 eV."]}, "run_times": {"this_property": ["HSE06 single point with band energies (14 atoms, 3×3×3 k-mesh, bands at 9 k-points): 35 s on 16 vCPUs (Intel Xeon).", "r²SCAN single point with independent-particle optics (14 atoms, 72 k-points, 36-point k-mesh for the optics, 129 bands, k·p interpolation between the k-points): 80 s on 4 vCPUs (Intel Xeon).", "r²SCAN single point with independent-particle optics (14 atoms, 72 k-points, 1 k-point for the optics, 36 empty bands): 33 s on 4 vCPUs (Intel Xeon).", "Together these used 17 vCPU-minutes."]}}